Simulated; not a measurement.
{"formula": "Ti6AuGa5", "space_group": "Immm", "property": "magnetic moments under pressure", "method": {"name": "r²SCAN, from cells of slightly less and more volume with the shape and atoms relaxed, at 0 K", "program": "dft", "known_error": "In our tests of r²SCAN on three strongly magnetic metals, the net moment's fall with pressure was within 12% of the measured one in two of them, but three times too small in YFe₂, and in 29 crystals whose d ln m/d ln V was 1 or more, another meta-GGA found no magnetic order in half, and typically differed by a factor of two in the rest."}, "notes": ["The values leave out spin–orbit coupling.", "The remaining notes are on the crystal's structure and ground state.", "r²SCAN can give a metal moments that are too large, or that the real one lacks, and can choose the wrong order."], "caution": "The crystal's structure or ground state is in some doubt; see the notes after the results.", "structure": {"cell": {"a": 3.949, "b": 8.028, "c": 11.908}, "sites": [["Ti", "4g", 0, 0.2615, 0], ["Ti", "8l", 0, 0.243, 0.3319], ["Au", "2b", 0, 0.5, 0.5], ["Ga", "2c", 0.5, 0.5, 0], ["Ga", "4i", 0, 0, 0.1609], ["Ga", "4j", 0.5, 0, 0.3287]], "relaxed_in": "r²SCAN", "starting_structure": "a calculated one from the Open Quantum Materials Database"}, "values": {"log_moment_slope_with_log_volume": 3.23, "hydrostatic_bulk_modulus_GPa": 125}, "ground_state": {"method": "r²SCAN", "program": "dft", "energy_above_hull_meV_per_atom": 0, "magnetic_order": "antiferromagnetic", "kind_of_order_is_decided_in_this_method": false}, "notes_on_the_results": {"notes": ["With 2% less and more volume (steps of 0.02 in ln V), and the shape and atoms relaxed, in the same magnetic order, the pressure changes by +2.62 and −2.39 GPa, which is a bulk modulus of 125 GPa. Each 1% of volume changes a by 0.33%, b by 0.31% and c by 0.36%.", "The integral of the spin density's size, which is 0.34 μB per atom, changes by −6.34% when squeezed and by +6.58% when stretched, so d ln m/d ln V is 3.23.", "The remaining notes are on the crystal's structure and ground state.", "The magnetic order is undecided, since the lowest states are too close to rank with confidence.", "In its magnetic order, a distortion strains the crystal by up to 0.5%, which is averaged out in the structure that is given."]}, "run_times": {"this_property": ["r²SCAN relaxation in a fixed cell, 7 runs (24 atoms, 297 k-points, spin-polarised): from 2.1 min to 6.2 min (both of those: 3 steps) on 16 vCPUs, summing to 24 min."]}}